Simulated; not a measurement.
{"formula": "BaMgVF6", "space_group": "P-31c", "property": "magnetic ordering temperature, exchange couplings and magnons", "method": {"name": "r²SCAN+U (U = 1 eV on V) fit to collinear orders' energies, with a classical Monte Carlo", "program": "The DFT code and UppASD 6.0.2", "known_error": "On oxides and fluorides with a U it was mostly too low, and came within a quarter of the measured ordering temperature for 7 of 9 in our first test but only 1 of 11 in a second, where it gave 0.1 to 2 times the measured one, and it was far too high for a ferromagnetic iodide."}, "notes": ["These values belong to the calculated collinear order, which may well not be the real one, and another order would have others.", "The couplings are from the energies of collinear orders, with the relaxed crystal held. 10 runs were made, in cells of up to 36 atoms. The k-meshes have 15 to 48 points.", "The model leaves out anisotropy, which can hold a collinear order against a small gain.", "The Curie–Weiss temperature is much rougher than an ordering temperature, and can have the wrong sign where couplings compete.", "A coupling's neighbours are the number of such pairs that an atom of its first site has, on average.", "With the same couplings, quantum spins S would have mean-field and Curie–Weiss temperatures (S + 1)/S times as large as these classical ones.", "With a U the couplings and magnons may still be too strong. Classical spins order too low, which can hide that in the temperature.", "The remaining notes are on the crystal's structure and ground state.", "In our tests on five chlorides and bromides, the gap in r²SCAN with a U was up to 1.5 eV too narrow. We have tested no fluoride, whose gap may be several eV too narrow.", "r²SCAN+U can choose the wrong magnetic order, or give one to a crystal that really has none."], "caution": "Some of these results are doubtful; see the notes after them.", "structure": {"cell": {"a": 5.41, "c": 11.091}, "sites": [["Ba", "2b", 0, 0, 0], ["Mg", "2c", "1/3", "2/3", 0.25], ["V", "2d", "2/3", "1/3", 0.25], ["F", "12i", 0.0132, 0.3782, 0.1498]], "relaxed_in": "r²SCAN+U (U = 1 eV on V)", "starting_structure": "a calculated one from the Alexandria database"}, "values": {"curie_temperature_K": null, "mean_field_temperature_K": null, "curie_weiss_temperature_K": -0.85, "model_keeps_the_order": false, "magnon_bandwidth_meV": null, "mean_spins_with_what_they_induce_μB": {"V": 3.0}, "chief_couplings": [{"pair": "V–V", "distance_Å": 5.41, "neighbours": 6, "J_meV": -0.04}, {"pair": "V–V", "distance_Å": 6.36, "neighbours": 6, "J_meV": 0.0}, {"pair": "V–V", "distance_Å": 8.35, "neighbours": 6, "J_meV": 0.0}]}, "ground_state": {"method": "r²SCAN+U", "program": "dft", "energy_above_hull_meV_per_atom": 30, "magnetic_order": "ferromagnetic", "kind_of_order_is_decided_in_this_method": false}, "notes_on_the_results": {"notes": ["They are fitted to E = −Σ J e·e over pairs of unit vectors, so a positive J favours parallel spins. There are 3 couplings, out to 8.4 Å, which take in those of longer bonds. The fit misses the energies by 0.00 meV per spin, where those energies span 0.18 meV per spin. One of the orders lies 0.16 meV per spin below the calculated order.", "All of one atom's couplings add up to: V −0.22 meV.", "Cooled in UppASD, the model ends in a spiral or canted state, 0.17 meV per spin below this order. In that state the V–V pairs at 5.41 Å that are parallel in this order have a mean cosine of −0.50, and the V–V pairs at 8.35 Å that are parallel in this order have a mean cosine of +0.09.", "In a classical Monte Carlo (UppASD) the cooled state orders at 0.15 K, against 0.46 K in mean field. Since that state isn't the collinear order that was calculated, neither of its temperatures is given as a value. In one direction its order has next to no stiffness, since its layers or chains are hardly coupled or since couplings cancel, and a lone layer or chain of such spins never quite orders. So the Monte Carlo's figure is only an estimate: the temperature at which the order spreads across the finite sample that was simulated, or across one of its layers. Whether and where the real crystal orders would depend on its anisotropy and on quantum fluctuations, which are left out.", "The remaining notes are on the crystal's structure and ground state.", "The magnetic order is undecided, since the lowest states are too close to rank with confidence.", "The gap depends on the order: in r²SCAN+U and on the same k-points, another state, with opposed spins and no net moment, has a gap that is 0.10 eV wider."]}, "run_times": {"this_property": ["r²SCAN+U single point, 2 runs (18 atoms, 48 k-points, spin-polarised): 22 to 29 s each on 4 vCPUs (AMD EPYC).", "r²SCAN+U single point, 8 runs (36 atoms, spin-polarised): from 9 s (25 k-points) to 22 s (20 k-points) on 16 vCPUs (AMD EPYC), summing to 1.9 min.", "UppASD, classical Heisenberg Monte Carlo temperature scan with the model's ground state (2 spins and 18 couplings per cell, supercells of some thousands of spins): 27 s on 16 vCPUs (Intel Xeon).", "Together these used 41 vCPU-minutes."]}}